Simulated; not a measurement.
{"formula": "PrHf3F15", "space_group": "R3m", "property": "effective masses", "method": {"name": "r²SCAN without spin–orbit coupling or phonons, as the bare bands' conductivity masses, averaged over each edge's carriers at 300 K", "program": "Our DFT code and BoltzTraP2 26.3.1"}, "notes": ["A carrier's mass is the harmonic mean over directions.", "The distance to the next band is the least at one k-point, among the states within 0.1 eV of the edge.", "A density-of-states mass gives the effective density of states at 300 K, and can lie under the conductivity mass where a band isn't parabolic.", "Real 4f levels, which are left out, can lie within the gap, and then take the place of a band edge.", "Coordinates of k are in the reciprocal axes of the conventional cell.", "The remaining notes are on the crystal's structure and ground state.", "Pr is calculated as trivalent, with its 4f electrons held in the core, so their moment and levels are left out. Its PAW file is pslibrary's, regenerated with an added f projector that was set by agreement with VASP.", "Pr's filled 4f level can really lie above the anions' bands, and narrow the gap greatly.", "The gap in r²SCAN is usually too narrow, unless a real 4f level lies inside it.", "With spin–orbit coupling a gap in r²SCAN is usually too narrow, so it needn't be nearer the real one than the gap without.", "The ground state's values with spin–orbit coupling are our DFT code's without it, plus the changes that VASP finds in r²SCAN, since our DFT code can't add it with our PAW files that hold 4f electrons in the core."], "caution": "Some of these results are doubtful; see the notes after them.", "values": {"electron_mass_mₑ": 13, "electron_masses_by_direction_mₑ": {"in the ab plane": 12, "along c": 17}, "electron_density_of_states_mass_mₑ": 26, "effective_density_of_conduction_states_at_300_K_per_cm3": 3.3e+21, "conduction_bottom_at": "near k = (0, 0.5, 0.05)", "distance_to_the_next_conduction_band_eV": 0.0, "hole_mass_mₑ": 24, "hole_masses_by_direction_mₑ": {"in the ab plane": 21, "along c": 35}, "hole_density_of_states_mass_mₑ": 16, "effective_density_of_valence_states_at_300_K_per_cm3": 1.6e+21, "valence_top_at": "near k = (1, 0, 0.22)", "distance_to_the_next_valence_band_eV": 0.03}, "structure": {"cell": {"a": 12.286, "c": 6.159}, "sites": [["Pr", "3a", 0, 0, 0.0144], ["Hf", "9b", 0.1441, 0.8559, 0.5083], ["F", "9b", 0.074, 0.926, 0.3008], ["F", "9b", 0.0799, 0.9201, 0.7486], ["F", "9b", 0.2194, 0.7806, 0.6942], ["F", "18c", 0.0802, 0.3748, 0.2847]], "relaxed_in": "r²SCAN", "starting_structure": "a calculated one from the Open Quantum Materials Database"}, "ground_state": {"method": "r²SCAN", "program": "our DFT code", "energy_above_hull_meV_per_atom": 17, "magnetic_order_without_4f_moments": "none"}, "notes_on_the_results": {"notes": ["The interpolation failed our checks on a uniform k-mesh of 252 points, so these masses are from one of 640, with any finer points near the band edges.", "The remaining notes are on the crystal's structure and ground state.", "The ground state's band edges weren't searched for again with spin–orbit coupling, so its gap with that may be too wide."], "on_the_method": {"known_error": "We have no test on bands as narrow as its electrons' and holes', whose masses depend strongly on the functional, and whose real carriers often hop as small polarons."}}, "run_times": {"this_property": ["Our DFT code, r²SCAN single point with band energies, 10 runs (19 atoms, 54 k-points): from 12 s (bands at 37 k-points) to 2.3 min (bands at 320 k-points) on 16 vCPUs, summing to 10 min.", "Our DFT code, r²SCAN single point with band energies, 3 runs (19 atoms, 54 k-points): from 16 s (bands at 2 k-points) to 24 s (bands at 8 k-points) on 4 vCPUs (Intel Xeon), summing to 59 s.", "BoltzTraP2, band interpolation and Boltzmann transport (19 atoms, 9 bands, 141 irreducible k-points): 9 s on 4 vCPUs (AMD EPYC).", "BoltzTraP2, band interpolation and Boltzmann transport (19 atoms, 9 bands, 1,241 irreducible k-points): 52 s on 32 vCPUs (AMD EPYC).", "Together these used 3.3 vCPU-hours."]}}